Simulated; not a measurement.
{"formula": "Ti7TaN8", "space_group": "Fm-3m", "property": "electron–phonon coupling and superconductivity", "method": {"name": "Harmonic phonons and their coupling to the electrons by linear response in r²SCAN, without spin–orbit coupling, and then the isotropic Eliashberg equations, with an assumed μ* of 0.13, the conventional value (arXiv:cond-mat/9604124), which we take at the phonons' root mean square energy", "program": "dft", "known_error": "In our tests on 39 superconductors it gave 0.3 to 5.5 times the measured transition temperature, and typically 1.3 times, on 20 its λ was typically 1.5 times the value inferred from experiment, and a few metals that hardly superconduct, or don't, got transitions of up to 12 K."}, "notes": ["The mesh of phonons stands for a supercell 12 Å wide. The electrons' smearing of 0.4 eV, with which the phonons were calculated, can hide a weak charge-density wave.", "Spin–orbit coupling is left out, which may matter with Ta.", "Our own script gets the gap at 0 K, which is Δ and not 2Δ, from the isotropic transition by Mitrović's fit, the coherence length from that gap, and the penetration depth from λ and the plasma energy, as means over directions for a crystal without defects."], "values": {"electron_phonon_coupling_lambda": 0.94, "lambda_by_the_element_that_moves": {"Ti": 0.63, "Ta": 0.11, "N": 0.2}, "three_lowest_branches_share_of_lambda_percent": 11, "most_strongly_coupled_share_of_the_zone_that_gives_half_of_lambda_percent": 46, "superconducting_temperature_K": 17, "superconducting_temperature_at_other_mu_star_K": {"0.10": 20, "0.16": 14}, "superconducting_temperature_anisotropic_K": 17, "superconducting_temperature_by_mcmillans_formula_K": 18, "superconducting_temperature_by_allen_and_dynes_formula_K": 18, "superconducting_gap_meV": 2.7, "gap_spread_percent": 36, "london_penetration_depth_nm": 35, "coherence_length_nm": 29, "sommerfeld_coefficient_with_phonon_enhancement_mJ_per_K2_per_mol_of_formula_units": 30, "states_of_both_spins_at_fermi_level_per_eV_per_atom": 0.41, "plasma_energy_eV": 7.8, "root_mean_square_fermi_speed_1e6_m_per_s": 0.74, "coupling_weighted_logarithmic_mean_phonon_energy_meV": 29, "coupling_weighted_root_mean_square_phonon_energy_meV": 37, "lambda_times_mean_square_phonon_energy_meV2": 1300, "phonon_energy_below_which_half_of_lambda_lies_meV": 25, "highest_phonon_energy_meV": 78}, "structure": {"cell": {"a": 8.513}, "sites": [["Ti", "4a", 0, 0, 0], ["Ti", "24d", 0, 0.25, 0.25], ["Ta", "4b", 0.5, 0.5, 0.5], ["N", "8c", 0.25, 0.25, 0.25], ["N", "24e", 0.2483, 0, 0]], "relaxed_in": "r²SCAN", "starting_structure": "an ordered model of a disordered alloy, made by putting other elements into a structure from the Materials Project or the Crystallography Open Database and relaxing it with the learned potential PET-OMat"}, "ground_state": {"method": "r²SCAN", "program": "dft", "energy_above_hull_meV_per_atom": 30, "magnetic_order": "none"}, "notes_on_the_results": {"notes": ["The anisotropic transition temperature is from equations that let the gap vary over the Fermi surface, and follow the density of states away from the Fermi level. At a quarter of that temperature, the middle 90% of the states at the Fermi level have gaps of 2.26 to 3.27 meV, a spread of 36% of their mean.", "With an eighth of the points on the mesh for the Fermi surface, λ comes out 13% higher, and the transition 4.4 K higher. That is usually mostly the coarser mesh's own error, and no error bar. The full mesh's density of states is within 3% of the converged one. The phonons' own mesh wasn't refined."]}, "run_times": {"this_property": ["r²SCAN single point, 2 runs (16 atoms): 6 s (4×4×4 k-mesh) and 10 s (8×8×8 k-mesh) on 4 vCPUs (AMD EPYC).", "r²SCAN relaxation (16 atoms, 6×6×6 k-mesh, 2 steps): 10 s on 4 vCPUs (AMD EPYC).", "r²SCAN DFPT electron–phonon coupling with its ground state, Boltzmann resistivity and Eliashberg equations (16 atoms, 6×6×6 k-mesh, 2×2×2 q-mesh, 14×14×14 fine k- and q-mesh): 38 min on 60 vCPUs (Intel Xeon).", "Together these used 38 vCPU-hours."]}}